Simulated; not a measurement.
{"formula": "YZrCu4Si4", "space_group": "P4/mmm", "property": "Bader charges", "method": {"name": "r²SCAN, with Bader's analysis of the density", "program": "our DFT code", "known_error": "In our tests on over 100 crystals, our DFT code's and VASP's mean charges of an element differed by 0.01 e in the median, and by about 0.3 e at most, in perchlorates, where our DFT code's match a calculation with all the electrons."}, "notes": ["A Bader charge is not an oxidation state: in a salt it's usually smaller, and in an alloy it also counts how the atoms share the space.", "Our own script averages the atoms' charges, and gives any maximum of the density on a bond between two like atoms of a non-metal or metalloid to those atoms.", "Electrons between the atoms, as in an electride, count as an atom's unless the density has a maximum there."], "values": {"mean_charges_e": {"Y": 1.65, "Zr": 1.62, "Cu": -0.32, "Si": -0.5}, "mean_basin_volumes_Å3": {"Y": 14.5, "Zr": 14.8, "Cu": 13.4, "Si": 16.5}}, "structure": {"cell": {"a": 3.866, "c": 9.962}, "sites": [["Y", "1a", 0, 0, 0], ["Zr", "1d", 0.5, 0.5, 0.5], ["Cu", "4i", 0, 0.5, 0.2536], ["Si", "2g", 0, 0, 0.3851], ["Si", "2h", 0.5, 0.5, 0.1179]], "relaxed_in": "r²SCAN", "starting_structure": "a calculated one, made by putting other elements into a structure from the Materials Project or the Crystallography Open Database and relaxing it with the learned potential PET-OMat"}, "ground_state": {"method": "r²SCAN", "program": "our DFT code", "energy_above_hull_meV_per_atom": 12, "magnetic_order": "none"}, "run_times": {"this_property": ["Our DFT code, r²SCAN single point with Bader charges (10 atoms, 588 k-points): 28 s on 4 vCPUs (AMD EPYC)."]}}